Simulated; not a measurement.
{"formula": "Pd3Ga2", "space_group": "I4/mmm", "property": "relaxed structure and formation energy", "method": {"name": "r²SCAN", "program": "dft", "known_error": "On alloys and other crystals with few anions or none in our tests, it missed measured formation enthalpies by 0.05 eV per atom and volumes by 1.5% on average. Its competing phases and elements may have used any of our builds. Put on one zero, their energies agreed within 0.13 meV per atom in nine of ten, but about one magnetic run in fifty ended in another state."}, "notes": ["A learned potential took the relaxation's first steps, and DFT finished it. No distortion of lower symmetry was looked for, except any that an order of spins or orbitals brings, so the crystal may be unstable against one.", "The hull is built from a list of measured and predicted phases of these elements, in the same method. Most of those were relaxed by a learned potential and then loosely by DFT, which in a few left the potential's cell as it was.", "In our tests the cohesive energies of 22 transition metals missed by 0.4 eV per atom on average, and a compound carries its elements' errors in proportion.", "The states at the Fermi level are averaged over about 0.1 eV.", "A label such as Pd1 counts that element's sites, in the structure's order.", "The formation energy is relative to fcc Pd (ferromagnetic in r²SCAN, unlike the real metal; the moments lower that metal by about 10 meV per Pd atom) and α-Ga.", "Our list of phases has no other structure of this formula, so none was compared."], "values": {"formation_energy_eV_per_atom": -0.584, "energy_above_hull_meV_per_atom": 65, "cohesive_energy_eV_per_atom": 4.18, "band_gap_eV": 0.0, "states_at_fermi_level_per_eV_per_atom": 0.31, "unenhanced_sommerfeld_coefficient_mJ_per_K2_per_mol_of_atoms": 0.73, "density_g_per_cm3": 10.47, "volume_Å3_per_atom": 14.55, "magnetic_order": "none", "dimensions_of_bonding": 3, "is_polar": false, "nearest_neighbours_Å": {"Pd–Ga": 2.54}, "neighbours": {"Pd1": "8 Ga at 2.70 Å and 6 Pd (2 at 2.89 and 4 at 3.08 Å)", "Pd2": "4 Ga at 2.54 Å and 9 Pd (4 at 2.87, 1 at 2.89 and 4 at 3.08 Å)", "Ga": "8 Pd (4 at 2.54 and 4 at 2.70 Å)"}, "shortest_distances_of_other_pairs_Å": {"Ga–Ga": 3.08}, "lowest_mixture_of_other_formulas": [{"formula": "Pd2Ga", "space_group": "Pnma", "share_of_atoms": 0.6, "formation_energy_eV_per_atom": -0.645, "structure_is_from": "the Materials Project"}, {"formula": "PdGa", "space_group": "P2_13", "share_of_atoms": 0.4, "formation_energy_eV_per_atom": -0.656, "structure_is_from": "the Materials Project"}], "energy_above_that_mixture_meV_per_atom": 65}, "structure": {"cell": {"a": 3.084, "c": 15.299}, "sites": [["Pd", "2a", 0, 0, 0], ["Pd", "4e", 0, 0, 0.1889], ["Ga", "4e", 0, 0, 0.3964]], "relaxed_in": "r²SCAN", "before_relaxation": {"source": "a calculated one from the Alexandria database", "space_group": "I4/mmm", "cell": {"a": 3.124, "c": 15.371}, "sites": [["Pd", "2a", 0, 0, 0], ["Pd", "4e", 0, 0, 0.189], ["Ga", "4e", 0, 0, 0.3965]]}}, "notes_on_the_results": {"notes": ["No lower state came from starting with parallel spins."]}, "run_times": {"relaxation_and_ground_state": ["The learned potential PET-MAD, first guess at the structure, which DFT may not use (5 atoms): 16 s on 4 vCPUs (AMD EPYC).", "r²SCAN single point, 5 runs (5 atoms): from 6 s (512 k-points, light settings) to 12 s (1,152 k-points) on 4 vCPUs (AMD EPYC), summing to 41 s.", "r²SCAN relaxation (5 atoms, 576 k-points, 4 steps): 13 s on 4 vCPUs (AMD EPYC).", "r²SCAN single point with band energies (5 atoms, 675 k-points, bands at 255 k-points): 13 s on 4 vCPUs (AMD EPYC).", "Together these used 5.5 vCPU-minutes."]}}